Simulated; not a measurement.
{"formula": "Al2O3", "space_group": "R-3c", "property": "the elastic constants, and the bulk, shear and Young's moduli, in HSE06+D3", "method": {"name": "small strains in HSE06, starting from the crystal as relaxed in HSE06+D3", "program": "dft", "run_in": "HSE06+D3", "as_run": ["The DFT code strained the relaxed crystal in HSE06+D3. Its stresses are corrected for a coarse k-mesh by runs of r²SCAN+rVV10."], "in_general": "The crystal is relaxed in HSE06, with D3 dispersion if its ground state is in HSE06+D3 or has layers, chains or molecules, and strained slightly along each independent direction, in its magnetic order. Each cell's atoms are relaxed on a coarse k-mesh, and r²SCAN's change of stress on a fine one corrects for that, except in magnetic, correlated or nearly gapless insulators. The moduli are Hill's means at 0 K. The DFT code relaxes the crystal and each strained cell's atoms, and gives the stresses. Our own scripts combine them and fit the constants."}, "notes": ["The DFT code strained the relaxed crystal in HSE06+D3. Its stresses are corrected for a coarse k-mesh by runs of r²SCAN+rVV10."], "structure": {"cell": {"a": 4.722, "c": 12.889}, "sites": [["Al", "12c", 0, 0, 0.1482], ["O", "18e", 0.3064, 0, 0.25]], "relaxed_in": "HSE06+D3", "starting_structure": "a measured one from the Crystallography Open Database"}, "values": {"bulk_modulus_in_HSE06+D3_in_GPa": 268, "shear_modulus_in_HSE06+D3_in_GPa": 172, "Young's_modulus_in_HSE06+D3_in_GPa": 426}, "notes_on_the_results": {"notes": ["Elastic constants in GPa (atoms relaxed under strains of about 1%, x along a and y in the plane of a and b): C₁₁ = 519, C₁₂ = 171, C₁₃ = 129, C₃₃ = 518, C₄₄ = 160, C₁₄ = 19.9.", "A polycrystal, by Hill's mean: bulk modulus 268 GPa, shear modulus 172 GPa, Young's modulus 426 GPa, Poisson's ratio 0.24.", "Held at the hybrid's lattice and not its own, and with its atoms relaxed, r²SCAN+rVV10 gives a bulk modulus of 280 GPa and a shear modulus of 175 GPa."]}, "run_times": {"this_calculation": ["r²SCAN+rVV10 relaxation in a fixed cell for the elastic constants (10 atoms, 6×6×6 k-mesh, 4 steps): 21 s on 4 vCPUs (Intel Xeon).", "r²SCAN+rVV10 relaxation in a fixed cell for the elastic constants, 4 runs (10 atoms, 6×6×6 k-mesh, 5 steps): 9 to 14 s each on 16 vCPUs (Intel Xeon), summing to 45 s.", "HSE06+D3 relaxation in a fixed cell for the elastic constants, 4 runs (10 atoms, 50 k-points): from 18 s (1 step) to 56 s (4 steps) on 16 vCPUs (Intel Xeon), summing to 2.1 min.", "r²SCAN+rVV10 single point for the elastic constants, 8 runs (10 atoms): from 8 s to 18 s (both of those: 6×6×6 k-mesh) on 4 vCPUs (Intel Xeon), summing to 1.8 min.", "Together these used 54 vCPU-minutes."]}}